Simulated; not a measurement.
{"formula": "Na3Cr3SnSe8", "space_group": "R-3m", "property": "refractive index and optical absorption", "method": {"name": "r²SCAN by independent particles, moved to HSE06's gap, without excitons, local fields, phonons or spin–orbit coupling", "program": "dft", "known_error": "In our test on PbTe, whose gap spin–orbit coupling nearly closes, this method falsely made it a solar cell of 28% efficiency."}, "notes": ["Spin–orbit coupling, which is left out, may change the gap and this spectrum.", "HSE06 can open a false gap in a magnetic chalcogenide, pnictide or intermetallic compound of V, Cr, Fe, Co or Ni that is really a metal, or make a real gap far too wide: in one of our tests three times the measured one.", "The onsets share the error of HSE06's gap. In our tests on 44 magnetic insulators of 3d metals, HSE06 missed the measured gap, mostly an edge of absorption, by 0.7 eV on average, and was usually too wide.", "The remaining notes are on the crystal's structure and ground state.", "The ground state's two gaps alone don't show whether spin–orbit coupling has inverted the bands.", "r²SCAN can choose the wrong magnetic order, or give one to a crystal that really has none."], "caution": "Some of these results are doubtful; see the notes after them.", "values": {"refractive_index_at_long_wavelengths": 2.86, "electronic_permittivity": 8.17, "refractive_index_at_589_nm": 3.42, "refractive_index_at_589_nm_by_polarisation": {"across c": 3.59, "along c": 3.06}, "birefringence_at_long_wavelengths": 0.432, "birefringence_at_589_nm": 0.534, "abbe_number": null, "onset_of_direct_absorption_at_1_per_μm_eV": 0.85, "onset_above_band_gap_eV": 0.24, "onset_of_direct_absorption_at_10_per_μm_eV": 2.25, "direct_absorption_at_589_nm_per_μm": 4.1, "efficiency_of_an_ideal_solar_cell_0.5_μm_thick_by_direct_absorption_percent": 13.8}, "structure": {"cell": {"a": 7.535, "c": 20.605}, "sites": [["Na", "9d", 0.5, 0, 0.5], ["Cr", "9e", 0.5, 0, 0], ["Sn", "3a", 0, 0, 0], ["Se", "6c", 0, 0, 0.2664], ["Se", "18h", 0.1591, 0.8409, 0.5967]], "relaxed_in": "r²SCAN", "starting_structure": "a calculated one from the Alexandria database"}, "ground_state": {"method": "r²SCAN", "program": "dft", "energy_above_hull_meV_per_atom": 2, "magnetic_order": "ferromagnetic", "kind_of_order_is_decided_in_this_method": false}, "notes_on_the_results": {"notes": ["Spin–orbit coupling takes much of r²SCAN's gap, so this spectrum, which lacks it, may be far from the real one.", "Every transition is moved up by 0.43 eV, which makes the least direct gap 0.80 eV, as in HSE06. The band gap in HSE06 is 0.62 eV, and without a phonon or the flip of a spin nothing is absorbed between the two.", "The transition across r²SCAN's least direct gap, at Γ, is weak: its Kane energy 2|p|²/m is 1.00 eV, as a mean over polarisations (1.5 across c and 0.00 along c). That is summed over the 2 transitions within about 0.03 eV of the lowest. The first transition at that point whose mean Kane energy is 1 eV or more lies 1.86 eV higher.", "Some polarisation reaches 1 per μm at 0.83 eV, and at 2.10 eV all of them do, a spread of 1.28 eV. By axis, it is first reached at 0.83 eV across c and 2.10 eV along c. In between, the strongest absorption falls back to 1.4 per μm, at 1.62 eV.", "Up to 8 eV, the mean ε₂, smoothed by 0.1 eV, has peaks of 0.91 at 1.0 eV, 8.2 at 2.9 eV, 8.4 at 4.4 eV and 7.8 at 5.8 eV.", "Light of 589 nm lies above the direct gap, so the index there is the real part of a complex one, which we haven't tested and which can change fast with the wavelength. The mean index rises by 0.0937 from 656 to 486 nm, for an Abbe number of 26.0, which doesn't count, since the crystal absorbs at or near those wavelengths.", "Sunlight (AM1.5G) offers 61.6 mA/cm² above the band gap of 0.62 eV, of which a film 500 nm thick on a mirror, with no reflection at its front, absorbs 44.5 by direct transitions. With only the radiative loss of a perfect absorber with that gap, a film's efficiency would be 13.8%. That is as uncertain as the absorption near the edge.", "The shift exceeds the gap that it corrects, so the strength of the absorption near the edge is uncertain. Where that absorption is strong, the index is uncertain too, even at long wavelengths. In a magnet one shift for all transitions is crude, and those within an ion's own shell, which colour many such crystals, are missing.", "The remaining notes are on the crystal's structure and ground state.", "The magnetic order is undecided, since the lowest states are too close to rank with confidence.", "The gap depends on the order: in r²SCAN and on the same k-points, another state, with opposed spins and no net moment, has a gap that is 0.12 eV wider.", "Calculated moments can open a gap as narrow as this crystal's in one that is really a metal, as r²SCAN's do in TaSe₂, though a real gap may also be wider."]}, "run_times": {"this_property": ["HSE06 single point with band energies, 3 runs (15 atoms, 25 k-points, spin-polarised): from 32 s to 2.1 min (both of those: bands at 4 k-points) on 16 vCPUs, summing to 3.8 min.", "PBEsol+U single point, 6 runs (15 atoms, 2×2×2 k-mesh, spin-polarised): 10 to 29 s each on 4 vCPUs (Intel Xeon), summing to 1.8 min.", "PBEsol+U search for the lowest filling of the orbitals (15 atoms, 2×2×2 k-mesh, spin-polarised, light settings): 20 s on 4 vCPUs (Intel Xeon).", "r²SCAN single point with independent-particle optics (15 atoms, 256 k-points, 189 bands, k·p interpolation between the k-points, spin-polarised): 87 s on 16 vCPUs (Intel Xeon).", "r²SCAN single point with independent-particle optics (15 atoms, 256 k-points, 1 k-point for the optics, 34 empty bands, spin-polarised): 68 s on 16 vCPUs (Intel Xeon).", "Together these used 1.8 vCPU-hours."]}}